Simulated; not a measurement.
{"formula": "Sr3Ni2O6", "space_group": "R-3c", "property": "band gap", "method": {"name": "HSE06, without phonons or spin–orbit coupling", "program": "dft", "known_error": "In our tests on 44 magnetic insulators of 3d metals, HSE06 missed the measured gap, mostly an edge of absorption, by 0.7 eV on average, and was usually too wide."}, "notes": ["The least direct gap is taken within one spin.", "Excitations within a partly filled d shell can absorb light far below this gap.", "Coordinates of k are in the reciprocal axes of the conventional cell.", "The remaining notes are on the crystal's structure and ground state.", "r²SCAN+U can choose the wrong magnetic order, or give one to a crystal that really has none."], "caution": "The crystal's structure or ground state is in some doubt; see the notes after the results.", "values": {"band_gap_eV": 2.91, "gap_type": "indirect", "valence_top_at": "zone-boundary point k = (0.5, 0.5, 0)", "conduction_bottom_at": "Γ", "least_direct_gap_eV": 2.97, "least_direct_gap_at": "Γ", "sizes_of_the_largest_moments_within_atomic_spheres_μB": {"Ni": 1.71}}, "structure": {"cell": {"a": 9.486, "c": 10.777}, "sites": [["Sr", "18e", 0.3663, 0, 0.25], ["Ni", "6a", 0, 0, 0.25], ["Ni", "6b", 0, 0, 0], ["O", "36f", 0.0252, 0.1691, 0.3917]], "relaxed_in": "r²SCAN+U (U = 2.4 eV on Ni)", "starting_structure": "a guess, made by putting other elements into another crystal's structure, and relaxing or resizing it with learned potentials"}, "ground_state": {"method": "r²SCAN+U", "program": "dft", "energy_above_hull_meV_per_atom": 0, "band_gap_eV": 1.73, "magnetic_order": "ferromagnetic", "kind_of_order_is_decided_in_this_method": false}, "notes_on_the_results": {"notes": ["Both edges belong to the minority spin.", "The remaining notes are on the crystal's structure and ground state.", "The magnetic order is undecided, since the lowest states are too close to rank with confidence.", "The gap depends on the order: in r²SCAN+U and on the same k-points, another state, with opposed spins and no net moment, has a gap that is 0.06 eV wider."]}, "run_times": {"this_property": ["HSE06 single point (22 atoms, 32 k-points, spin-polarised): 2.5 min on 16 vCPUs (AMD EPYC)."]}}